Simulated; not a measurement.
{"formula": "Ca6RhBi2", "space_group": "P-62m", "property": "electric field gradients and quadrupole couplings", "method": {"name": "r²SCAN+rVV10", "program": "dft", "known_error": "In our tests on 74 crystals, none a known magnet or with a U, 83 quadrupole couplings lay typically 10% from the measured ones, but small ones can be far off, and in four salts with nearly degenerate d orbitals Fe's Mössbauer splittings were mostly 1.6 to 3 times too large."}, "notes": ["The gradients are for atoms at rest. Vzz is the tensor's principal value of largest size. A coupling is the size of eQVzz/h, for the isotope's tabulated quadrupole moment Q (Stone, IAEA, INDC(NDS)-0833, 2021, and for Bi arXiv:2503.19488). A site's number counts its element's sites in the structure's order. The gradients are calculated with harder PAW data than usual, which can change the gradients at elements other than Bi by about a tenth.", "Spin–orbit coupling is left out, which can move the gradients at and beside Bi. In our tests it moved some heavy elements' by next to nothing, and Bi's in Bi₂Se₃ by over half.", "The gradients are those of the magnetic state, whose order, uneven filling of the orbitals or slight distortion can give a site a gradient or an asymmetry that the structure's symmetry forbids. Where it makes a site's atoms differ, the largest is given. An NQR line leaves out the hyperfine field of that order, which would split it.", "The remaining notes are on the crystal's structure and ground state.", "r²SCAN+rVV10 can give a metal moments that are too large, or that the real one lacks, and can choose the wrong order."], "caution": "Some of these results are doubtful; see the notes after them.", "values": {"sites": {"Ca1": {"Vzz_1e21_V_per_m2": -0.28, "asymmetry": 0.93, "isotope": "43Ca", "quadrupole_coupling_size_MHz": 0.279, "highest_NQR_line_MHz": 0.054}, "Ca2": {"Vzz_1e21_V_per_m2": 1.52, "asymmetry": 0.44, "isotope": "43Ca", "quadrupole_coupling_size_MHz": 1.5, "highest_NQR_line_MHz": 0.316}, "Rh": {"Vzz_1e21_V_per_m2": 3.67, "asymmetry": 0.0}, "Bi": {"Vzz_1e21_V_per_m2": -4.41, "asymmetry": 0.0, "Vzz_axis": "along c", "isotope": "209Bi", "quadrupole_coupling_size_MHz": 45.0, "highest_NQR_line_MHz": 7.5}}}, "structure": {"cell": {"a": 8.311, "c": 4.519}, "sites": [["Ca", "3f", 0.4019, 0, 0], ["Ca", "3g", 0.7615, 0, 0.5], ["Rh", "1a", 0, 0, 0], ["Bi", "2d", "1/3", "2/3", 0.5]], "relaxed_in": "r²SCAN+rVV10", "starting_structure": "a calculated one from the Alexandria database"}, "ground_state": {"method": "r²SCAN+rVV10", "program": "dft", "energy_above_hull_meV_per_atom": 39, "magnetic_order": "ferromagnetic", "kind_of_order_is_decided_in_this_method": false}, "notes_on_the_results": {"notes": ["By Löwdin's projections, Bi's p orbital along the axis of Vzz holds 1.43 electrons, and the two across it 1.41 each on average. These counts move charge from anions to cations, so they compare only between sites with like neighbours, and to about 0.03 electron. In our tests an imbalance of under 0.2 electron followed the gradient poorly.", "At Ca1, Ca2 and Rh, a coarser mesh of k-points may change the gradient by up to a quarter, or by 0.04 × 10²¹ V/m² where it is small.", "Where the asymmetry is near 1, Vzz's sign and axis say little.", "The remaining notes are on the crystal's structure and ground state.", "The magnetic order is undecided, since the lowest states are too close to rank with confidence."]}, "run_times": {"this_property": ["r²SCAN+rVV10 single point with electric field gradients, 2 runs (9 atoms, spin-polarised, 800 eV cutoff): 2.6 min (896 k-points) and 5.2 min (1,800 k-points) on 16 vCPUs (AMD EPYC).", "r²SCAN+rVV10 single point (9 atoms, 432 k-points, spin-polarised): 55 s on 16 vCPUs (AMD EPYC).", "Together these used 2.3 vCPU-hours."]}}